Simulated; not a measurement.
{"formula": "Mn3Sb(PO4)4", "space_group": "Cm", "property": "electric field gradients and quadrupole couplings", "method": {"name": "r²SCAN+U (U = 1.7 eV on Mn)", "program": "dft", "known_error": "In our tests on 74 crystals, none a known magnet or with a U, 83 quadrupole couplings lay typically 10% from the measured ones, but small ones can be far off, and in four salts with nearly degenerate d orbitals Fe's Mössbauer splittings were mostly 1.6 to 3 times too large."}, "notes": ["The gradients are for atoms at rest. Vzz is the tensor's principal value of largest size. A coupling is the size of eQVzz/h, for the isotope's tabulated quadrupole moment Q (Stone, IAEA, INDC(NDS)-0833, 2021). A site's number counts its element's sites in the structure's order.", "Spin–orbit coupling is left out, which can move the gradients at and beside Sb. In our tests it moved some heavy elements' by next to nothing, and Bi's in Bi₂Se₃ by over half.", "The gradients are those of the magnetic state, whose order, uneven filling of the orbitals or slight distortion can give a site a gradient or an asymmetry that the structure's symmetry forbids. Where it makes a site's atoms differ, the largest is given. An NQR line leaves out the hyperfine field of that order, which would split it.", "The remaining notes are on the crystal's structure and ground state.", "In our tests on oxides, the gap in r²SCAN with a U missed measured ones by 0.5 eV on average, and was about as often too wide as too narrow.", "r²SCAN+U can choose the wrong magnetic order, or give one to a crystal that really has none."], "caution": "Some of these results are doubtful; see the notes after them.", "structure": {"cell": {"a": 9.775, "b": 12.173, "c": 9.841, "beta": 92.11}, "sites": [["Mn", "2a", 0, 0, 0], ["Mn", "2a", 0.4921, 0, 0.0058], ["Mn", "4b", 0.0825, 0.2498, 0.4378], ["Mn", "4b", 0.2515, 0.2502, 0.933], ["Sb", "2a", 0.3164, 0, 0.5044], ["Sb", "2a", 0.8343, 0, 0.5156], ["P", "2a", 0.1081, 0, 0.2999], ["P", "2a", 0.2324, 0, 0.8183], ["P", "2a", 0.5983, 0, 0.3211], ["P", "2a", 0.7305, 0, 0.8231], ["P", "4b", 0.3481, 0.2379, 0.6374], ["P", "4b", 0.4955, 0.25, 0.1146], ["O", "2a", 0.1391, 0, 0.1509], ["O", "2a", 0.1958, 0, 0.6604], ["O", "2a", 0.3879, 0, 0.838], ["O", "2a", 0.444, 0, 0.3542], ["O", "2a", 0.6071, 0, 0.1684], ["O", "2a", 0.6906, 0, 0.6707], ["O", "2a", 0.8879, 0, 0.8372], ["O", "2a", 0.9577, 0, 0.3216], ["O", "4b", 0.1502, 0.25, 0.0907], ["O", "4b", 0.1752, 0.4024, 0.391], ["O", "4b", 0.1654, 0.1007, 0.8821], ["O", "4b", 0.1677, 0.3995, 0.8936], ["O", "4b", 0.1878, 0.0956, 0.3836], ["O", "4b", 0.1964, 0.2402, 0.6087], ["O", "4b", 0.378, 0.2467, 0.7898], ["O", "4b", 0.4144, 0.1271, 0.5795], ["O", "4b", 0.4259, 0.3238, 0.5563], ["O", "4b", 0.4213, 0.1504, 0.0445], ["O", "4b", 0.4243, 0.3507, 0.0461], ["O", "4b", 0.4736, 0.2483, 0.2658]], "relaxed_in": "r²SCAN+U (U = 1.7 eV on Mn)", "starting_structure": "a calculated one from the Materials Project"}, "values": {"sites": {"Mn1": {"Vzz_1e21_V_per_m2": -2.0, "asymmetry": 0.1, "isotope": "55Mn", "quadrupole_coupling_size_MHz": 16.0, "highest_NQR_line_MHz": 4.78}, "Mn2": {"Vzz_1e21_V_per_m2": -1.6, "asymmetry": 0.42, "isotope": "55Mn", "quadrupole_coupling_size_MHz": 12.7, "highest_NQR_line_MHz": 3.7}, "Mn3": {"Vzz_1e21_V_per_m2": -8.09, "asymmetry": 0.77, "isotope": "55Mn", "quadrupole_coupling_size_MHz": 64.5, "highest_NQR_line_MHz": 17.7}, "Mn4": {"Vzz_1e21_V_per_m2": 1.52, "asymmetry": 0.97, "isotope": "55Mn", "quadrupole_coupling_size_MHz": 12.1, "highest_NQR_line_MHz": 3.23}, "Sb1": {"Vzz_1e21_V_per_m2": 6.28, "asymmetry": 0.62, "Vzz_axis": "at 56° to its shortest bond (to O)", "isotope": "121Sb", "quadrupole_coupling_size_MHz": 82.4, "highest_NQR_line_MHz": 23.2}, "Sb2": {"Vzz_1e21_V_per_m2": -9.95, "asymmetry": 0.0, "Vzz_axis": "at 16° to its shortest bond (to O)", "isotope": "121Sb", "quadrupole_coupling_size_MHz": 131, "highest_NQR_line_MHz": 39.2}, "P1": {"Vzz_1e21_V_per_m2": 4.84, "asymmetry": 0.67}, "P2": {"Vzz_1e21_V_per_m2": 2.53, "asymmetry": 0.28}, "P3": {"Vzz_1e21_V_per_m2": -2.89, "asymmetry": 0.51}, "P4": {"Vzz_1e21_V_per_m2": 0.54, "asymmetry": 0.35}, "P5": {"Vzz_1e21_V_per_m2": 4.43, "asymmetry": 0.11}, "P6": {"Vzz_1e21_V_per_m2": -1.86, "asymmetry": 0.21}, "O1": {"Vzz_1e21_V_per_m2": 9.35, "asymmetry": 0.35, "isotope": "17O", "quadrupole_coupling_size_MHz": 5.79, "highest_NQR_line_MHz": 1.7}, "O2": {"Vzz_1e21_V_per_m2": 13.3, "asymmetry": 0.55, "isotope": "17O", "quadrupole_coupling_size_MHz": 8.26, "highest_NQR_line_MHz": 2.35}, "O3": {"Vzz_1e21_V_per_m2": 9.86, "asymmetry": 0.67, "isotope": "17O", "quadrupole_coupling_size_MHz": 6.1, "highest_NQR_line_MHz": 1.71}, "O4": {"Vzz_1e21_V_per_m2": 13.6, "asymmetry": 0.26, "isotope": "17O", "quadrupole_coupling_size_MHz": 8.41, "highest_NQR_line_MHz": 2.49}, "O5": {"Vzz_1e21_V_per_m2": 10.5, "asymmetry": 0.28, "isotope": "17O", "quadrupole_coupling_size_MHz": 6.52, "highest_NQR_line_MHz": 1.93}, "O6": {"Vzz_1e21_V_per_m2": 9.27, "asymmetry": 0.45, "isotope": "17O", "quadrupole_coupling_size_MHz": 5.74, "highest_NQR_line_MHz": 1.66}, "O7": {"Vzz_1e21_V_per_m2": 9.37, "asymmetry": 0.78, "isotope": "17O", "quadrupole_coupling_size_MHz": 5.8, "highest_NQR_line_MHz": 1.59}, "O8": {"Vzz_1e21_V_per_m2": 9.0, "asymmetry": 0.08, "isotope": "17O", "quadrupole_coupling_size_MHz": 5.57, "highest_NQR_line_MHz": 1.67}, "O9": {"Vzz_1e21_V_per_m2": 10.1, "asymmetry": 0.64, "isotope": "17O", "quadrupole_coupling_size_MHz": 6.27, "highest_NQR_line_MHz": 1.76}, "O10": {"Vzz_1e21_V_per_m2": 8.03, "asymmetry": 0.99, "isotope": "17O", "quadrupole_coupling_size_MHz": 4.97, "highest_NQR_line_MHz": 1.32}, "O11": {"Vzz_1e21_V_per_m2": 8.75, "asymmetry": 0.75, "isotope": "17O", "quadrupole_coupling_size_MHz": 5.42, "highest_NQR_line_MHz": 1.49}, "O12": {"Vzz_1e21_V_per_m2": 8.7, "asymmetry": 0.89, "isotope": "17O", "quadrupole_coupling_size_MHz": 5.38, "highest_NQR_line_MHz": 1.45}, "O13": {"Vzz_1e21_V_per_m2": -9.6, "asymmetry": 0.98, "isotope": "17O", "quadrupole_coupling_size_MHz": 5.94, "highest_NQR_line_MHz": 1.58}, "O14": {"Vzz_1e21_V_per_m2": 8.39, "asymmetry": 0.19, "isotope": "17O", "quadrupole_coupling_size_MHz": 5.19, "highest_NQR_line_MHz": 1.55}, "O15": {"Vzz_1e21_V_per_m2": 9.72, "asymmetry": 0.42, "isotope": "17O", "quadrupole_coupling_size_MHz": 6.02, "highest_NQR_line_MHz": 1.75}, "O16": {"Vzz_1e21_V_per_m2": 12.6, "asymmetry": 0.59, "isotope": "17O", "quadrupole_coupling_size_MHz": 7.78, "highest_NQR_line_MHz": 2.2}, "O17": {"Vzz_1e21_V_per_m2": 8.03, "asymmetry": 0.82, "isotope": "17O", "quadrupole_coupling_size_MHz": 4.97, "highest_NQR_line_MHz": 1.35}, "O18": {"Vzz_1e21_V_per_m2": 9.01, "asymmetry": 0.96, "isotope": "17O", "quadrupole_coupling_size_MHz": 5.58, "highest_NQR_line_MHz": 1.48}, "O19": {"Vzz_1e21_V_per_m2": 8.9, "asymmetry": 0.86, "isotope": "17O", "quadrupole_coupling_size_MHz": 5.51, "highest_NQR_line_MHz": 1.49}, "O20": {"Vzz_1e21_V_per_m2": 8.99, "asymmetry": 0.33, "isotope": "17O", "quadrupole_coupling_size_MHz": 5.57, "highest_NQR_line_MHz": 1.63}}}, "ground_state": {"method": "r²SCAN+U", "program": "dft", "energy_above_hull_meV_per_atom": 69, "magnetic_order": "antiferromagnetic", "kind_of_order_is_decided_in_this_method": false}, "notes_on_the_results": {"notes": ["By Löwdin's projections, Sb1's p orbital along the axis of Vzz holds 0.54 electrons, and the two across it 0.56 each on average; Sb2's p orbital along the axis of Vzz holds 0.52 electrons, and the two across it 0.49 each on average. These counts move charge from anions to cations, so they compare only between sites with like neighbours, and to about 0.03 electron. In our tests an imbalance of under 0.2 electron followed the gradient poorly.", "Where the asymmetry is near 1, Vzz's sign and axis say little.", "The remaining notes are on the crystal's structure and ground state.", "The magnetic order is undecided, since the lowest states are too close to rank with confidence.", "The electrons with a U may settle in several states, and this is the lowest that a search found in this cell.", "The ground state's band edges weren't searched for again with spin–orbit coupling, so its gap with that may be too wide."]}, "run_times": {"this_property": ["r²SCAN+U single point with electric field gradients (96 atoms, 96 k-points, spin-polarised): 9.8 min on 32 vCPUs (AMD EPYC).", "r²SCAN+U single point with electric field gradients (96 atoms, 54 k-points, spin-polarised): 6.7 min on 16 vCPUs (AMD EPYC).", "r²SCAN+U single point (96 atoms, 96 k-points, spin-polarised): 13 min on 32 vCPUs (AMD EPYC).", "Together these used 14 vCPU-hours."]}}